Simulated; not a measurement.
{"formula": "BaAu3Bi", "space_group": "C2/m", "property": "Mössbauer parameters", "of": {"nucleus": "197Au"}, "method": {"name": "r²SCAN+rVV10", "program": "dft", "known_error": "Those of linear gold(I) were 11 to 38% too small, and those of square-planar gold(III) up to 1.9 mm/s off, most of all where the measured one is near zero."}, "notes": ["Spin–orbit coupling is left out, which can move the gradients at and beside Au and Bi. In our tests it moved some heavy elements' by next to nothing, and Bi's in Bi₂Se₃ by over half.", "The line was fitted to shifts from −1.47 to +2.45 mm/s, so one outside that range may be further off."], "values": {"sites": {"Au1": {"isomer_shift_mm_per_s": null, "quadrupole_splitting_mm_per_s": 0.67, "Vzz_1e21_V_per_m2": 6.27, "asymmetry": 0.22, "Vzz_axis": "at 48° to its shortest bond (to Au)"}, "Au2": {"isomer_shift_mm_per_s": null, "quadrupole_splitting_mm_per_s": -2.51, "Vzz_1e21_V_per_m2": -23.5, "asymmetry": 0.25, "Vzz_axis": "towards a neighbouring Au"}, "Au3": {"isomer_shift_mm_per_s": null, "quadrupole_splitting_mm_per_s": -2.24, "Vzz_1e21_V_per_m2": -20.5, "asymmetry": 0.41, "Vzz_axis": "along a (towards a neighbouring Au)"}}}, "structure": {"cell": {"a": 12.359, "b": 6.638, "c": 6.319, "beta": 91.85}, "sites": [["Ba", "4i", 0.2491, 0, 0.2506], ["Au", "4g", 0, 0.221, 0], ["Au", "4i", 0.1508, 0, 0.7541], ["Au", "4i", 0.3658, 0, 0.7747], ["Bi", "4h", 0, 0.2501, 0.5]], "relaxed_in": "r²SCAN+rVV10", "starting_structure": "a calculated one from the Alexandria database"}, "ground_state": {"method": "r²SCAN+rVV10", "program": "dft", "energy_above_hull_meV_per_atom": 74, "magnetic_order": "none"}, "notes_on_the_results": {"notes": ["The parameters are for atoms at rest. Velocities are for the γ ray of 77.3 keV. The splitting has the sign of eQVzz, for the ground level's tabulated quadrupole moment Q of +547 mb (Stone, IAEA, INDC(NDS)-0833, 2021). A site's number counts its element's sites in the structure's order.", "At Au1 the isomer shift comes out as +1.81 mm/s.", "At Au2 the isomer shift comes out as +3.49 mm/s.", "At Au3 the isomer shift comes out as +3.19 mm/s.", "By Löwdin's projections in the DFT code, Au1's d orbitals hold 9.77 electrons, and dxy + dx²−y² − (dxz + dyz)/2 − dz² is −0.01, with z along the axis of Vzz; Au2's d orbitals hold 9.71 electrons, and dxy + dx²−y² − (dxz + dyz)/2 − dz² is +0.02, with z along the axis of Vzz; Au3's d orbitals hold 9.72 electrons, and dxy + dx²−y² − (dxz + dyz)/2 − dz² is +0.01, with z along the axis of Vzz. These counts move charge from anions to cations, so they compare only between sites with like neighbours, and to about 0.03 electron. A positive imbalance makes Vzz more positive, but uneven p orbitals, which aren't counted, often outweigh it.", "The isomer shift is against a source in Pt, from the density at the nucleus by a straight line that is fitted to the measured shifts of 12 sites. It misses those by nearly a fifth of their range, so the shift isn't given as a value."]}, "run_times": {"this_property": ["r²SCAN+rVV10 single point with electric field gradients (10 atoms, 1,760 k-points): 51 s on 16 vCPUs (Intel Xeon).", "r²SCAN+rVV10 single point with electric field gradients on a coarser k-mesh as a check (10 atoms, 720 k-points): 2.9 min on 4 vCPUs (Intel Xeon).", "r²SCAN+rVV10 single point (10 atoms, 320 k-points): 21 s on 16 vCPUs (AMD EPYC).", "Together these used 31 vCPU-minutes."]}}